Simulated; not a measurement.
{"formula": "ZnMn2Cl6", "space_group": "C2/c", "property": "orbital make-up of the electronic states", "method": {"name": "r²SCAN+U+rVV10 (U = 1.7 eV on Mn), with Löwdin's projections of the states", "program": "our DFT code", "known_error": "In our tests on eleven compounds of Cr to Ni, VASP's U, which acts on other orbitals than our DFT code's, gave the d states 1 to 9 points more of the valence edge, in one made the lowest empty state another band's, and moved the d states' centre up by up to 0.4 eV and the anion's p down by up to 0.6 in the five where those were compared, while another choice of orbitals often changes a share by 10 to 60% of itself."}, "notes": ["Our DFT code projects the states on free atoms' orbitals, made orthogonal by Löwdin's method, and our own script averages over energy, so counts and shares are approximate.", "A shell's centre is the mean energy of the middle 80% of its filled states, over all its element's atoms, and its marks are the means around their 10% and 90% points. Its count includes its share of the bonds, so a formally empty shell has one too.", "In our tests against measurement (in arXiv:1505.05245 and arXiv:2007.11150), r²SCAN put the d states of Zn and Cd 1.6 to 3.2 eV too high.", "Energies are from the valence-band top, and states are counted down to −12 eV, or −17 for Zn 3d and Cl 3p. A shell may have gaps between its marks, so its centre is a mean and needn't be a level. Weight in a distant band can pull a mark far out, and the centre too.", "The U lowers the filled states of the shell that it acts on and raises the empty ones, so these figures depend on its size.", "The shares of the highest filled and the lowest empty state are means over any states that are degenerate with them. Those within 0.3 eV can differ, since a flatter band nearby can outweigh that state.", "The rest of the states lies in shells that aren't named, such as most elements' outer s, or in no orbital, as between the atoms. At the lowest empty state it is so large that the named shells are a poor description. Most metals' empty p shells aren't projected on, so their neighbours' counts and shares take in part of that weight.", "The remaining notes are on the crystal's structure and ground state.", "In our tests on five chlorides and bromides, the gap in r²SCAN with a U was up to 1.5 eV too narrow.", "r²SCAN+U+rVV10 can choose the wrong magnetic order, or give one to a crystal that really has none."], "caution": "The crystal's structure or ground state is in some doubt; see the notes after the results.", "structure": {"cell": {"a": 11.613, "b": 15.383, "c": 5.22, "beta": 118.17}, "sites": [["Zn", "4e", 0, 0.1679, 0.25], ["Mn", "8f", 0.1418, 0.4022, 0.159], ["Cl", "8f", 0.1274, 0.0788, 0.6261], ["Cl", "8f", 0.1285, 0.2467, 0.1199], ["Cl", "8f", 0.114, 0.422, 0.621]], "relaxed_in": "r²SCAN+U+rVV10 (U = 1.7 eV on Mn)", "starting_structure": "a calculated one from the Alexandria database"}, "values": {"filled_shells": {"Zn 3d": {"electrons_per_atom": 10.0, "centre_eV": -5.36, "lower_mark_eV": -5.6, "upper_mark_eV": -3.8}, "Mn 3d": {"electrons_per_atom": 5.2, "centre_eV": -2.93, "lower_mark_eV": -4.3, "upper_mark_eV": -0.9}, "Cl 3p": {"electrons_per_atom": 5.6, "centre_eV": -2.31, "lower_mark_eV": -4.6, "upper_mark_eV": -0.7}}, "shares_within_0.3_eV_of_the_valence_band_top_percent": {"Cl 3p": 70, "Mn 3d": 27, "Zn 3d": 1, "the rest": 2}, "shares_within_0.3_eV_of_the_conduction_band_bottom_percent": {"Mn 3d": 83, "Cl 3p": 3, "the rest": 14}, "shares_of_the_highest_filled_state_percent": {"Cl 3p": 70, "Mn 3d": 27, "Zn 3d": 1, "the rest": 1}, "shares_of_the_lowest_empty_state_percent": {"Mn 3d": 55, "Cl 3p": 4, "the rest": 41}}, "ground_state": {"method": "r²SCAN+U+rVV10", "program": "our DFT code", "energy_above_hull_meV_per_atom": 48, "magnetic_order": "antiferromagnetic"}, "notes_on_the_results": {"notes": ["The remaining notes are on the crystal's structure and ground state.", "The crystal's relaxation moved far from the starting structure."]}, "run_times": {"this_property": ["Our DFT code, r²SCAN+U+rVV10 single point with density of states (36 atoms, 3×3×3 k-mesh, 294-point k-mesh for the density of states, spin-polarised): 8.8 min on 16 vCPUs (Intel Xeon)."]}}